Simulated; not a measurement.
{"formula": "La4SnCSb", "space_group": "Cmcm", "property": "relaxed structure and formation energy", "method": {"name": "r²SCAN", "program": "dft", "known_error": "On alloys and other crystals with few anions or none in our tests, it missed measured formation enthalpies by 0.05 eV per atom and volumes by 1.5% on average. Its competing phases and elements may have used any of our builds. Put on one zero, their energies agreed within 0.13 meV per atom in nine of ten, but about one magnetic run in fifty ended in another state."}, "notes": ["A learned potential took the relaxation's first steps, and DFT finished it. No distortion of lower symmetry was looked for, except any that an order of spins or orbitals brings, so the crystal may be unstable against one.", "The values with spin–orbit coupling rest on a further run, with no atom moved and the spins started along c. All the others leave it out.", "The hull is built from a list of measured and predicted phases of these elements, in the same method. Most of those were relaxed by a learned potential and then loosely by DFT, which in a few left the potential's cell as it was.", "The states at the Fermi level are averaged over about 0.1 eV.", "A label such as La1 counts that element's sites, in the structure's order.", "Our list of phases has no other structure of this formula, so none was compared.", "r²SCAN puts grey tin, the reference for Sn, about 0.1 eV per atom too far below white tin, the metal (against the real difference in Mehl et al., arXiv:2010.07168). So a metal's formation energy can be about 0.1 eV too high for each Sn atom, as our fit to measured intermetallics also finds, with a wide scatter. That changes its energy above the hull only where elemental Sn is a competing phase."], "caution": "Some of these results are doubtful; see the notes after them.", "structure": {"cell": {"a": 7.157, "b": 17.133, "c": 7.15}, "sites": [["La", "4c", 0, 0.0788, 0.25], ["La", "4c", 0, 0.413, 0.25], ["La", "8d", 0.25, 0.25, 0], ["Sn", "4c", 0, 0.8896, 0.25], ["C", "4c", 0, 0.2719, 0.25], ["Sb", "4c", 0, 0.612, 0.25]], "relaxed_in": "r²SCAN", "before_relaxation": {"source": "a calculated one from the Alexandria database", "space_group": "Cmcm", "cell": {"a": 7.168, "b": 17.033, "c": 7.159}, "sites": [["La", "4c", 0, 0.0817, 0.25], ["La", "4c", 0, 0.413, 0.25], ["La", "8d", 0.25, 0.25, 0], ["Sn", "4c", 0, 0.8902, 0.25], ["C", "4c", 0, 0.27, 0.25], ["Sb", "4c", 0, 0.612, 0.25]]}}, "values": {"formation_energy_eV_per_atom": -0.824, "energy_above_hull_meV_per_atom": 54, "cohesive_energy_eV_per_atom": 4.99, "band_gap_eV": 0.0, "states_at_fermi_level_per_eV_per_atom": 0.52, "unenhanced_sommerfeld_coefficient_mJ_per_K2_per_mol_of_atoms": 1.23, "density_g_per_cm3": 6.12, "volume_Å3_per_atom": 31.31, "magnetic_order": "ferromagnetic", "kind_of_order_is_decided_in_this_method": true, "net_moment_μB_per_formula_unit": 0.45, "formation_energy_with_spin_orbit_eV_per_atom": -0.827, "band_gap_with_spin_orbit_eV": 0.0, "states_at_fermi_level_with_spin_orbit_per_eV_per_atom": 0.51, "dimensions_of_bonding": 3, "is_polar": false, "nearest_neighbours_Å": {"La–C": 2.42, "La–Sn": 3.24, "La–Sb": 3.41}, "neighbours": {"La1": "3 Sn (1 at 3.24 and 2 at 3.62 Å), 1 C at 3.31 Å, 2 Sb at 3.62 Å and 4 La at 3.87 Å", "La2": "1 C at 2.42 Å, 3 Sb (1 at 3.41 and 2 at 3.60 Å), 2 Sn at 3.60 Å and 4 La at 3.77 Å", "La3": "2 C at 2.56 Å (180° apart), 2 Sb at 3.46 Å, 2 Sn at 3.48 Å and 8 La (4 at 3.58, 2 at 3.77 and 2 at 3.87 Å)", "Sn": "9 La at 3.24 to 3.62 Å", "C": "6 La (1 at 2.42, 4 at 2.56 and 1 at 3.31 Å)", "Sb": "9 La at 3.41 to 3.62 Å"}, "lowest_mixture_of_other_formulas": [{"formula": "La3SnC", "space_group": "Pm-3m", "share_of_atoms": 0.714, "formation_energy_eV_per_atom": -0.616, "structure_is_from": "the Materials Project"}, {"formula": "LaSb", "space_group": "Fm-3m", "share_of_atoms": 0.286, "formation_energy_eV_per_atom": -1.534, "structure_is_from": "the Materials Project"}], "energy_above_that_mixture_meV_per_atom": 54}, "notes_on_the_results": {"notes": ["The formation energy is relative to double hcp La, grey Sn, graphite and rhombohedral Sb.", "DFT often gives a metal weak moments that the real one lacks, so this one's may not be real."]}, "run_times": {"relaxation_and_ground_state": ["The learned potential PET-MAD, first guess at the structure, which DFT may not use (14 atoms): 12 s on 4 vCPUs (AMD EPYC).", "r²SCAN single point, 5 runs (14 atoms): from 38 s (24 k-points, spin-polarised) to 4.4 min (72 k-points, spin-polarised, light settings) on 4 vCPUs (Intel Xeon), summing to 7.6 min.", "r²SCAN single point, 6 runs: from 12 s to 48 s (both of those: 28 atoms, 36 k-points, spin-polarised, light settings) on 16 vCPUs, summing to 3.0 min.", "r²SCAN relaxation (14 atoms, 120 k-points, spin-polarised, 5 steps): 64 s on 16 vCPUs (Intel Xeon).", "r²SCAN single point with band energies (14 atoms, 200 k-points, bands at 114 k-points, spin-polarised): 83 s on 16 vCPUs (Intel Xeon).", "r²SCAN single point with density of states (14 atoms, 48 k-points, 384-point k-mesh for the density of states, spin-polarised): 17 s on 16 vCPUs (AMD EPYC).", "r²SCAN+SOC single point with density of states (14 atoms, 48 k-points, 384-point k-mesh for the density of states): 2.6 min on 16 vCPUs (Intel Xeon).", "Together these used 2.7 vCPU-hours."]}}